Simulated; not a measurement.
{"formula": "C12OBr10", "space_group": "P-1", "property": "refractive index and optical absorption", "method": {"name": "r²SCAN+rVV10 by independent particles, moved to HSE06's gap, without excitons, local fields, phonons or spin–orbit coupling", "program": "dft", "known_error": "In our tests on three crystals of molecules or rare-gas atoms the refractive index was 6 to 9% too high, partly because their relaxed cells are denser than the measured ones."}, "notes": ["Local fields, which are strong in a molecule or a molecular ion, would lower the index most along its bonds, and can halve the birefringence, though they hardly changed a carbonate's.", "The onsets rest on HSE06's gap, which is too narrow in such crystals, and leave out excitons, which lower a real edge and so take back much of that error, or reverse it. In our two tests, that gap lay 0.3 and 0.4 eV above the measured edge of absorption.", "The remaining notes are on the crystal's structure and ground state.", "In a crystal of molecules, the gap in r²SCAN+rVV10 was typically 35 to 45% narrower than by G₀W₀ in our tests."], "structure": {"cell": {"a": 8.23, "b": 8.922, "c": 14.31, "alpha": 80.16, "beta": 84.18, "gamma": 63.39}, "sites": [["C", "2i", 0.0063, 0.257, 0.3905], ["C", "2i", 0.0297, 0.6358, 0.1427], ["C", "2i", 0.0365, 0.3587, 0.182], ["C", "2i", 0.0415, 0.2069, 0.4874], ["C", "2i", 0.1125, 0.5891, 0.875], ["C", "2i", 0.1133, 0.4681, 0.1869], ["C", "2i", 0.1277, 0.3086, 0.9088], ["C", "2i", 0.1275, 0.1606, 0.3242], ["C", "2i", 0.1903, 0.0552, 0.5185], ["C", "2i", 0.1968, 0.4223, 0.9191], ["C", "2i", 0.2769, 0.0092, 0.3555], ["C", "2i", 0.3077, 0.9553, 0.4522], ["O", "2i", 0.105, 0.1967, 0.2282], ["Br", "2i", 0.1118, 0.6555, 0.4233], ["Br", "2i", 0.128, 0.7846, 0.1543], ["Br", "2i", 0.2002, 0.7478, 0.8826], ["Br", "2i", 0.2093, 0.5509, 0.6479], ["Br", "2i", 0.232, 0.9855, 0.649], ["Br", "2i", 0.2476, 0.0818, 0.9656], ["Br", "2i", 0.3298, 0.3844, 0.2531], ["Br", "2i", 0.4076, 0.3517, 0.9878], ["Br", "2i", 0.4328, 0.8843, 0.2624], ["Br", "2i", 0.4914, 0.2485, 0.5073]], "relaxed_in": "r²SCAN+rVV10", "starting_structure": "a measured one from the Crystallography Open Database"}, "values": {"refractive_index_at_long_wavelengths": 1.95, "electronic_permittivity": 3.79, "refractive_index_at_589_nm": 2.01, "refractive_index_at_589_nm_by_polarisation": {"at 37° from a": 1.88, "at 37° from b": 1.98, "at 62° from c": 2.16}, "birefringence_at_long_wavelengths": 0.254, "birefringence_at_589_nm": 0.285, "abbe_number": 20, "onset_of_direct_absorption_at_1_per_μm_eV": 3.85, "onset_above_band_gap_eV": 0.41, "onset_of_direct_absorption_at_10_per_μm_eV": 4.47, "direct_absorption_at_589_nm_per_μm": 0, "efficiency_of_an_ideal_solar_cell_0.5_μm_thick_by_direct_absorption_percent": 0.3}, "ground_state": {"method": "r²SCAN+rVV10", "program": "dft", "energy_above_hull_meV_per_atom": 264, "magnetic_order": "none"}, "notes_on_the_results": {"notes": ["Every transition is moved up by 0.85 eV, which makes the least direct gap 3.60 eV, as in HSE06. The band gap in HSE06 is 3.44 eV, and without phonons nothing is absorbed between the two.", "The transition across r²SCAN+rVV10's least direct gap, at Γ, is forbidden or nearly so: its Kane energy 2|p|²/m is under 0.01 eV. The first transition at that point whose mean Kane energy is 1 eV or more lies 1.18 eV higher.", "Some polarisation reaches 1 per μm at 3.69 eV, and at 3.98 eV all of them do, a spread of 0.29 eV. The first polarisation lies at 41° from b and the last at 57° from b, 79° apart. In between, the strongest absorption falls back to 1.1 per μm, at 3.78 eV.", "Up to 11 eV, the mean ε₂, smoothed by 0.1 eV, has peaks of 6.3 at 5.0 eV, 1.9 at 6.5 eV and 5.2 at 9.6 eV."]}, "run_times": {"this_property": ["HSE06 single point with band energies (46 atoms, 6 k-points, bands at 7 k-points): 67 s on 32 vCPUs (Intel Xeon).", "r²SCAN+rVV10 single point with independent-particle optics (46 atoms, 18 k-points, 301 bands, k·p interpolation between the k-points): 2.8 min on 16 vCPUs (Intel Xeon).", "r²SCAN+rVV10 single point with independent-particle optics (46 atoms, 18 k-points, 1 k-point for the optics, 83 empty bands): 80 s on 16 vCPUs (Intel Xeon).", "Together these used 1.7 vCPU-hours."]}}